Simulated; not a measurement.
{"step": "Al(N(CH3)3)* → Al* + N(CH3)3*", "face": "Rh(111)", "about": "Part of a network of reactions for the thermal atomic layer deposition of Rh on itself. The slab was cut from the crystal at rev-vdW-DF2's lattice (a = 3.811 Å), and is 6.6 Å thick, with its lowest 50% of atoms held. In rev-vdW-DF2's tests of this slab with Cl, CO and an adatom, a finer k-mesh than the energies' moved an energy of adsorption by up to 0.01 eV (0.6%), a wider cell (where the site was the same) by 0.04 eV (2.1%), and more held layers by 0.06 eV (3.0%), where the percentages are of those energies' mean size. The clean slab has no moment in rev-vdW-DF2, but r²SCAN+rVV10 has a magnetic state that is 3 meV an atom lower, which isn't used.", "method": "Plane-wave PAW DFT in our DFT code. rev-vdW-DF2 made the structures and vibrations, from starts that learned potentials proposed, and r²SCAN+rVV10, optB88-vdW and RPBE are single points on those structures. optB88-vdW is close kin to rev-vdW-DF2, so their agreement shows little, and RPBE has no dispersion, so it binds large fragments too weakly. A star marks what is adsorbed. Each fragment is alone in its cell on a clean face, where a film that grows is crowded and rough. Energies are electronic, with no zero-point energy unless they say so. The slab is Rh64, with its lowest 32 atoms held, in a cell of 1.01 nm² by 25 Å, with a dipole correction. Its k-mesh is 2×2 shifted for structures and 3×3 shifted for energies, which are extrapolated from a Gaussian smearing of 0.2 eV. Each energy had a search for lower electronic states. rev-vdW-DF2's also tested for a magnet, and the other methods have spin only where it found one. Wavenumbers are with the slab held still, so by the reduced mass the stretch of a bond to one of its atoms is too low, by up to about half where that atom is much the lighter. Reactants and products are each at their lowest found, and apart, from runs that aren't among those timed here. Atoms count as bonded within 1.22 times the sum of their covalent radii plus 0.1 Å, and hollows of different stacking aren't told apart.", "search": "The learned potential PET-MAD began 18 scans and 40 guesses with the bonds half made, and refined the lowest, which it also tried at 24 other places. Another learned potential climbed from 32 copies of the lowest tops. DFT tried 4 of the lowest paths, and a lower one may exist. Moves between sites and conformers are taken to be faster than the step. One calculator jumped between all these structures, which is the likely cause of any warning on its trajectory's energy.", "known_errors": ["Against 15 barriers of small molecules on Ru, Rh, Ir and NiAl, derived from measurements (three are those of functionals that match molecular beams, one of them RPBE), the mean absolute error was 0.41 eV (46% of the mean size) in rev-vdW-DF2, 0.50 (55%) in r²SCAN+rVV10, 0.35 (39%) in optB88-vdW and 0.16 (18%) in RPBE. On average rev-vdW-DF2 put the 7 from the gas 0.56 eV (77%) too low, the 5 splittings on the surface 0.29 eV (31%) too low and the 3 recombinations 0.28 eV (22%) too high. In rev-vdW-DF2, 29 differences between them of over 0.2 eV (0.87 on average) were 58% off, and 86% had the right sign. So rev-vdW-DF2 missed our pass mark (0.2 eV and 25%, with differences under 50% off and 85% right in sign). RPBE met it. Trends between faces are barely tested. No measured case had a halogen, a precursor or a large ligand, or was on Mo or a silicide.", "In all 26 whole reactions that were checked against tabulated enthalpies (of metal halides, carbonyls and RuO₄), all four methods put the way from the gaseous precursor to the film too far uphill, by a mean 1.6 to 1.9 eV a molecule (47% to 57% of the mean size). Their spread doesn't show this error, and how it's shared among the steps is unknown.", "A random 162 steps were searched again on PET-MAD alone, about three times as hard and from another seed. In rev-vdW-DF2 its top was over 0.1 eV lower (about 14% of a typical barrier) in 24, and that much higher in 11. Only 10 of the lower ones were converged saddles that lead to the products, and those were at most 0.5 eV lower.", "As a test of the program alone, VASP made r²SCAN+rVV10 single points on the same structures for 1099 steps of smaller fragments without spin. Its barriers differed from our DFT code's by a mean 0.004 eV (0.6% of their mean size), and by at most 0.03."], "outcome": "The top is a saddle that was converged on DFT's forces, with a negative curvature along its mode. DFT relaxations from its two sides gave the structures before and after it. Those could stop at 0.05 eV/Å, so either may be a shelf and no true minimum.", "top_above_the_reactants_eV": {"rev-vdW-DF2": 1.11, "r²SCAN+rVV10": 1.25, "optB88-vdW": 1.07, "RPBE": 1.17, "range": "0.18 eV, 16% of their mean size (0.18 eV without RPBE)"}, "reaction_energy_eV": {"rev-vdW-DF2": 0.29, "r²SCAN+rVV10": 0.28, "optB88-vdW": 0.27, "RPBE": 0.9, "range": "0.63 eV, 145% of their mean size (0.02 eV without RPBE)", "signs": "agree"}, "rates": {"about": "By transition-state theory, at kT/h over the highest in free energy of the top and the two sides, with no tunnelling, diffusion or count of equivalent paths. Where two fragments meet, a constant is per site, and is to be multiplied by both coverages. The adsorbate's atoms vibrate harmonically on a rigid slab, with imaginary modes and those under 50 cm⁻¹ raised to that, which understates the entropy of what is loosely bound.", "°C": [200, 300, 400], "forward": {"rev-vdW-DF2_zero_point_change_to_the_top_eV": -0.08, "rev-vdW-DF2_prefactor_over_the_top_at_300_°C_per_s": "1.3e+13", "log10_rate_constant_per_s": {"rev-vdW-DF2": [2.1, 4.1, 5.5], "r²SCAN+rVV10": [0.7, 2.9, 4.4], "optB88-vdW": [2.5, 4.4, 5.7], "RPBE": [1.4, 3.5, 5.0], "range": [1.8, 1.5, 1.3], "range_without_RPBE": [1.8, 1.5, 1.3]}}, "backward": {"rev-vdW-DF2_zero_point_change_to_the_top_eV": -0.04, "rev-vdW-DF2_prefactor_over_the_top_at_300_°C_per_s": "5.0e+13", "log10_rate_constant_per_s": {"rev-vdW-DF2": [5.4, 6.9, 7.9], "r²SCAN+rVV10": [3.8, 5.6, 6.8], "optB88-vdW": [5.6, 7.1, 8.1], "RPBE": [11.1, 11.6, 12.0], "range": [7.3, 6.0, 5.2], "range_without_RPBE": [1.8, 1.5, 1.3]}}}, "in_rev-vdW-DF2": {"apart": {"Al(N(CH3)3)*": "Al to 3 Rh", "Al*": "Al to 3 Rh", "N(CH3)3*": "N to 1 Rh"}, "along_the_path": {"before": {"eV_against_the_top_on_the_structures_mesh": -1.12, "parting_Al1–N6_Å": 2.02, "bonded": "Al to 3 Rh"}, "top": {"eV_against_the_top_on_the_structures_mesh": 0.0, "parting_Al1–N6_Å": 3.31, "bonded": "Al to 3 Rh"}, "after": {"eV_against_the_top_on_the_structures_mesh": -0.4, "parting_Al1–N6_Å": 3.82, "bonded": "Al to 3 Rh; N to 1 Rh"}}, "at_the_top": {"bonds_to_the_slab_Å": {"Al1–Rh(s)": [2.39, 2.4, 2.44]}, "own_bonds_Å": {"C2–N6": 1.46, "N6–C7": 1.46, "N6–C11": 1.46}, "bader_charge_e": 1.24, "bader_charges_e": {"Al1": 1.24, "C2": 0.32, "N6": -0.96, "C7": 0.32, "C11": 0.32}, "work_function_eV": {"clean": 5.43, "with_it": 4.4}, "d_band_centre_of_the_bonded_atoms_when_clean_eV": -1.77, "largest_move_of_a_slab_atom_Å": 0.1, "wavenumbers_cm-1": "73i 26 38 60 90 105 150 186 258 273 286 312 371 412 417 812 1018 1021 1031 1073 1076 1156 1248 1253 1380 1384 1413 1416 1418 1422 1437 1443 1453 2821 2824 2836 2926 2933 2943 2990 2991 2995", "structure_Å": "Al1 0.00 0.00 1.80; C2 1.89 0.68 4.43; H3 0.79 0.77 4.43; H4 2.16 -0.37 4.23; H5 2.25 0.94 5.44; N6 2.46 1.53 3.40; C7 2.05 2.92 3.58; H8 2.41 3.34 4.55; H9 2.47 3.54 2.76; H10 0.96 3.00 3.54; C11 3.92 1.40 3.39; H12 4.20 0.36 3.17; H13 4.36 1.70 4.37; H14 4.35 2.05 2.61; Rh(s) -1.49 -0.84 0.05; Rh(s) 1.35 -0.87 0.02; Rh(s) -0.09 1.61 0.03"}}, "run_times": ["a search for a fragment's poses with the learned potential PET-MAD (78 atoms): 647 s on 16 vCPUs (Intel Xeon).", "a search for a step's saddles with the learned potential PET-MAD (78 atoms): 2,277 s on 16 vCPUs (Intel Xeon).", "rev-vdW-DF2 search for a saddle and its ends in our DFT code, with the learned potential PET-MAD choosing the steps, 2 runs (78 atoms): 575 to 940 s each on 16 vCPUs (AMD EPYC).", "rev-vdW-DF2 relaxation of a slab in our DFT code (64 atoms): 27 s on 16 vCPUs (AMD EPYC).", "rev-vdW-DF2 single point on a slab in our DFT code, with a search for lower electronic states, 3 runs (64 to 78 atoms): 18 to 325 s each on 16 vCPUs (AMD EPYC).", "r²SCAN+rVV10 single point on a slab in our DFT code, with a search for lower electronic states, 2 runs (64 to 78 atoms): 101 to 680 s each on 16 vCPUs (AMD EPYC, Intel Xeon).", "optB88-vdW single point on a slab in our DFT code, with a search for lower electronic states, 2 runs (64 to 78 atoms): 40 to 67 s each on 16 vCPUs (AMD EPYC).", "RPBE single point on a slab in our DFT code, with a search for lower electronic states, 2 runs (64 to 78 atoms): 29 to 50 s each on 16 vCPUs (AMD EPYC).", "searches for saddles and their ends with a learned potential, and not DFT (78 atoms): 18 s on one shared H100.", "rev-vdW-DF2 force constants of an adsorbate by finite differences in our DFT code, 3 runs (78 atoms): 504 to 1,145 s each on 16 vCPUs (AMD EPYC, Intel Xeon)."]}